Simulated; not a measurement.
{"formula": "Y2Au2Al3", "space_group": "C2/m", "property": "Bader charges", "method": {"name": "r²SCAN, with Bader's analysis of the density", "program": "our DFT code", "known_error": "In our tests on over 100 crystals, our DFT code's and VASP's mean charges of an element differed by 0.01 e in the median, and by about 0.3 e at most, in perchlorates, where our DFT code's match a calculation with all the electrons."}, "notes": ["Sites are numbered by element in the order of the structure's list, and are given only where an element's atoms differ by 0.05 e or more.", "A Bader charge is not an oxidation state: in a salt it's usually smaller, and in an alloy it also counts how the atoms share the space.", "Our own script averages the atoms' charges, and gives any maximum of the density on a bond between two like atoms of a non-metal or metalloid to those atoms.", "Electrons between the atoms, as in an electride, count as an atom's unless the density has a maximum there.", "The values leave out spin–orbit coupling."], "structure": {"cell": {"a": 10.528, "b": 4.316, "c": 6.824, "beta": 114.91}, "sites": [["Y", "4i", 0.3524, 0, 0.219], ["Au", "4i", 0.3512, 0, 0.7615], ["Al", "2a", 0, 0, 0], ["Al", "4i", 0.1055, 0, 0.4312]], "relaxed_in": "r²SCAN", "starting_structure": "a calculated one from the Alexandria database"}, "values": {"mean_charges_e": {"Y": 1.65, "Au": -2.63, "Al": 0.65}, "charges_of_unlike_sites_e": {"Al1": 0.53, "Al2": 0.72}, "mean_basin_volumes_Å3": {"Y": 16.1, "Au": 32.1, "Al": 14.7}}, "ground_state": {"method": "r²SCAN", "program": "our DFT code", "energy_above_hull_meV_per_atom": 45, "magnetic_order": "none"}, "run_times": {"this_property": ["Our DFT code, r²SCAN single point with Bader charges (7 atoms, 672 k-points): 10 s on 16 vCPUs (AMD EPYC)."]}}